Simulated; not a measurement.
{"formula": "CuAu2F6", "space_group": "C2/c", "property": "band gap", "method": {"name": "HSE06, without phonons or spin–orbit coupling, but for the values that name the coupling", "program": "dft", "known_error": "In our tests on 44 magnetic insulators of 3d metals, HSE06 missed the measured gap, mostly an edge of absorption, by 0.7 eV on average, and was usually too wide."}, "notes": ["That is with the moments along c, and is only an estimate, since a magnet's band edges may be other states in the two methods.", "Coordinates of k are in the reciprocal axes of the conventional cell.", "The remaining notes are on the crystal's structure and ground state.", "r²SCAN can choose the wrong magnetic order, or give one to a crystal that really has none."], "structure": {"cell": {"a": 9.628, "b": 10.888, "c": 5.513, "beta": 114.1}, "sites": [["Cu", "4e", 0, 0.071, 0.25], ["Au", "8f", 0.1371, 0.3906, 0.2782], ["F", "8f", 0.1144, 0.0705, 0.6222], ["F", "8f", 0.1356, 0.2118, 0.2289], ["F", "8f", 0.1469, 0.4335, 0.8212]], "relaxed_in": "r²SCAN", "starting_structure": "a calculated one from the Alexandria database"}, "values": {"band_gap_eV": 2.44, "gap_type": "indirect", "valence_top_at": "zone-boundary point k = (1, 0, −0.5)", "conduction_bottom_at": "Γ", "least_direct_gap_eV": 2.55, "least_direct_gap_at": "zone-boundary point k = (0.5, 0.5, −0.5)", "band_gap_with_spin_orbit_eV": 2.38, "sizes_of_the_largest_moments_within_atomic_spheres_μB": {"Cu": 0.83}}, "ground_state": {"method": "r²SCAN", "program": "dft", "energy_above_hull_meV_per_atom": 76, "band_gap_eV": 1.02, "band_gap_with_spin_orbit_eV": 0.95, "magnetic_order": "antiferromagnetic"}, "notes_on_the_results": {"notes": ["The gap with spin–orbit coupling is HSE06's, less the 0.06 eV that the coupling takes from the gap in r²SCAN on this structure."]}, "run_times": {"this_property": ["HSE06 single point with band energies (18 atoms, 24 k-points, bands at 5 k-points, spin-polarised): 2.2 min on 16 vCPUs (Intel Xeon)."]}}